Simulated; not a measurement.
{"formula": "YCu12", "space_group": "I4/mmm", "property": "relaxed structure and formation energy", "method": {"name": "r²SCAN", "program": "dft", "known_error": "On alloys and other crystals with few anions or none in our tests, it missed measured formation enthalpies by 0.05 eV per atom and volumes by 1.5% on average. Its competing phases and elements may have used any of our builds. Put on one zero, their energies agreed within 0.13 meV per atom in nine of ten, but about one magnetic run in fifty ended in another state."}, "notes": ["A learned potential took the relaxation's first steps, and DFT finished it. No distortion of lower symmetry was looked for, except any that an order of spins or orbitals brings, so the crystal may be unstable against one.", "The hull is built from a list of measured and predicted phases of these elements, in the same method. Most of those were relaxed by a learned potential and then loosely by DFT, which in a few left the potential's cell as it was.", "In our tests the cohesive energies of 22 transition metals missed by 0.4 eV per atom on average, and a compound carries its elements' errors in proportion.", "The states at the Fermi level are averaged over about 0.1 eV.", "A label such as Cu1 counts that element's sites, in the structure's order.", "The formation energy is relative to hcp Y (ferromagnetic in r²SCAN, unlike the real metal; the moments lower that metal by about 40 meV per Y atom) and fcc Cu.", "Our list of phases has no other structure of this formula, so none was compared."], "values": {"formation_energy_eV_per_atom": -0.075, "energy_above_hull_meV_per_atom": 15, "cohesive_energy_eV_per_atom": 3.99, "band_gap_eV": 0.0, "states_at_fermi_level_per_eV_per_atom": 0.36, "unenhanced_sommerfeld_coefficient_mJ_per_K2_per_mol_of_atoms": 0.84, "density_g_per_cm3": 8.43, "volume_Å3_per_atom": 12.9, "magnetic_order": "none", "dimensions_of_bonding": 3, "is_polar": false, "nearest_neighbours_Å": {"Cu–Cu": 2.39, "Y–Cu": 2.98}, "neighbours": {"Y": "20 Cu (4 at 2.98, 8 at 3.04 and 8 at 3.19 Å)", "Cu1": "10 Cu (2 at 2.39, 4 at 2.42 and 4 at 2.57 Å) and 2 Y at 3.19 Å [icosahedron]", "Cu2": "13 Cu at 2.42 to 2.94 Å and 1 Y at 2.98 Å", "Cu3": "10 Cu at 2.42 to 2.65 Å and 2 Y at 3.04 Å [distorted icosahedron]"}, "lowest_mixture_of_other_formulas": [{"formula": "Cu", "share_of_atoms": 0.538}, {"formula": "YCu5", "space_group": "P6/mmm", "share_of_atoms": 0.462, "formation_energy_eV_per_atom": -0.194, "structure_is_from": "the Materials Project"}], "energy_above_that_mixture_meV_per_atom": 15}, "structure": {"cell": {"a": 8.376, "c": 4.783}, "sites": [["Y", "2a", 0, 0, 0], ["Cu", "8f", 0.25, 0.25, 0.25], ["Cu", "8i", 0.3558, 0, 0], ["Cu", "8j", 0.2761, 0.5, 0]], "relaxed_in": "r²SCAN", "before_relaxation": {"source": "a calculated one, made by putting other elements into a structure from the Materials Project or the Crystallography Open Database and relaxing it with the learned potential PET-OMat", "space_group": "I4/mmm", "cell": {"a": 8.454, "c": 4.827}, "sites": [["Y", "2a", 0, 0, 0], ["Cu", "8f", 0.25, 0.25, 0.25], ["Cu", "8i", 0.3549, 0, 0], ["Cu", "8j", 0.2776, 0.5, 0]]}}, "notes_on_the_results": {"notes": ["The relaxed crystal is itself among the listed phases, one from Alexandria.", "No lower state came from starting with parallel spins."]}, "run_times": {"relaxation_and_ground_state": ["The learned potential PET-MAD, first guess at the structure, which DFT may not use (13 atoms): 11 s on 4 vCPUs (Intel Xeon).", "r²SCAN single point, 5 runs (13 atoms): from 7 s (180 k-points, light settings) to 19 s (648 k-points) on 4 vCPUs (AMD EPYC), summing to 62 s.", "r²SCAN relaxation (13 atoms, 256 k-points, 5 steps): 10 s on 16 vCPUs (AMD EPYC).", "r²SCAN single point with band energies (13 atoms, 256 k-points, bands at 140 k-points): 18 s on 16 vCPUs (Intel Xeon).", "Together these used 12 vCPU-minutes."]}}